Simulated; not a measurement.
{"formula": "CaPd12Sn3", "space_group": "P4/mmm", "property": "Bader charges", "method": {"name": "r²SCAN, with Bader's analysis of the density", "program": "our DFT code", "known_error": "In our tests on over 100 crystals, our DFT code's and VASP's mean charges of an element differed by 0.01 e in the median, and by about 0.3 e at most, in perchlorates, where our DFT code's match a calculation with all the electrons."}, "notes": ["Sites are numbered by element in the order of the structure's list, and are given only where an element's atoms differ by 0.05 e or more.", "A Bader charge is not an oxidation state: in a salt it's usually smaller, and in an alloy it also counts how the atoms share the space.", "Our own script averages the atoms' charges, and gives any maximum of the density on a bond between two like atoms of a non-metal or metalloid to those atoms.", "Electrons between the atoms, as in an electride, count as an atom's unless the density has a maximum there.", "The values leave out spin–orbit coupling."], "structure": {"cell": {"a": 4.034, "c": 16.021}, "sites": [["Ca", "1a", 0, 0, 0], ["Pd", "1c", 0.5, 0.5, 0], ["Pd", "1d", 0.5, 0.5, 0.5], ["Pd", "2h", 0.5, 0.5, 0.2539], ["Pd", "4i", 0, 0.5, 0.1325], ["Pd", "4i", 0, 0.5, 0.3764], ["Sn", "1b", 0, 0, 0.5], ["Sn", "2g", 0, 0, 0.2519]], "relaxed_in": "r²SCAN", "starting_structure": "a calculated one from the Alexandria database"}, "values": {"mean_charges_e": {"Ca": 1.33, "Pd": -0.33, "Sn": 0.88}, "charges_of_unlike_sites_e": {"Pd1": -0.5, "Pd2": -0.28, "Pd3": -0.27, "Pd4": -0.38, "Pd5": -0.29}, "mean_basin_volumes_Å3": {"Ca": 11.4, "Pd": 16.9, "Sn": 15.5}}, "ground_state": {"method": "r²SCAN", "program": "our DFT code", "energy_above_hull_meV_per_atom": 17, "magnetic_order": "none"}, "run_times": {"this_property": ["Our DFT code, r²SCAN single point with Bader charges (16 atoms, 864 k-points): 49 s on 16 vCPUs (Intel Xeon)."]}}